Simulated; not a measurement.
{"material": "P6₃/mmc LiO(0001) on R-3c GaF₃(01-12)", "family": "junctions of semiconductors and insulators", "design": {"substrate": "GaF3", "film": "LiO", "fit": 1}, "method": "One abrupt interface between two stoichiometric slabs in vacuum, at 0 K, with the film strained to the substrate. Indices are on the axes of each space group's standard setting. Each crystal was relaxed beforehand in r²SCAN+rVV10 in VASP. The learned potential PET-MAD ranked its faces and endings, and with D3 chose the arrangement, and but for magnetic metals and some other magnets set the film's thinning and inner displacements and each slab's far face, which DFT holds as they are. r²SCAN+rVV10 in our DFT code (PAW, 480 eV, dipole correction) relaxed up to 6 Å on each side of the interface, and the same atoms of each slab alone, for up to three pairs of endings. The values are those of the pair with the highest work of separation less the cost of its two cuts, which is the potential's less what the bare slabs gain in DFT. Band edges are those of the unstrained bulk crystals in HSE06, plus any spin–orbit shift from r²SCAN in VASP, lined up by the atoms' potentials in each slab's middle, and followed to the interface along any field there.", "check_against_measurements": {"summary": "The valence offsets were compared with published measurements on 103 pairs, whatever face was measured, and the conduction offsets on 40, many of them derived from measured gaps. They were 0.91 and 0.93 eV off (root mean square). Half of the valence offsets were within 0.38 eV, but 19 missed by over 1 eV, and the worst by 3.9 eV. Sorted afterwards, those with a face that is said to be made neutral by a partly filled plane, or with a warning of a field, did no better than predicting no change, and those with a gap of over 6 eV were about 1.2 eV off. The work and the dipole are unchecked. About a fifth of the library was added after this comparison: most of its magnets, ordered alloys and semimetals, every crystal of over 24 atoms, and those with Pr, Nd or a noble gas.", "properties": {"valence offset": {"bar": "missed, with a mean error in a change of 0.92 eV, against a bar of 0.35 and 1.76 for predicting no change", "least_change_taken_as_resolved": "0.95 eV"}, "conduction offset": {"bar": "missed, with a mean error in a change of 0.70 eV, against a bar of 0.35 and 1.42 for predicting no change", "least_change_taken_as_resolved": "0.95 eV"}}}, "known_limit": "Our DFT code often warns that a k-mesh, which is shifted off Γ, lacks the crystal's symmetry. For 107 bulk crystals with that warning, the HSE06 gaps were within 0.1 eV of VASP's. Its effect on the slabs is untested.", "warnings": ["Nothing tests how far the two crystals would react in time, or whether this interface could be grown. Other faces, endings or oxygen contents can give very different values."], "caution": "Some of these results are doubtful; see the notes after them.", "substrate": {"formula": "GaF3", "space_group": "R-3c", "lattice_lengths_A": [4.829, 4.829, 13.186], "face": "(01-12)", "cells_in_the_ending": 1, "outer_planes_before_relaxing": "F, F₂ at 1.3 Å, Ga₂ at 1.8 Å, F₂ at 2.2 Å (the cut goes through a plane of F₂, and leaves it partly filled, with F)", "on_the_relaxed_bare_face": "each element's outermost atom lies at a depth of 0.0 Å for F and 1.6 Å for Ga", "hse06_gap_eV": 7.76, "r2scan_rvv10_gap_without_spin_orbit_coupling_eV": 6.19, "spin_orbit_coupling_included": true, "bare_ionisation_energy_eV": 13.28, "bare_electron_affinity_eV": 5.52}, "film": {"formula": "LiO", "space_group": "P6_3/mmc", "lattice_lengths_A": [3.1, 3.1, 7.562], "face": "(0001)", "cells_in_the_ending": 2, "outer_planes_before_relaxing": "Li, O₂ at 1.1 Å, Li₂ at 1.9 Å, O₂ at 2.7 Å", "on_the_relaxed_bare_face": "each element's outermost atom lies at a depth of 0.0 Å for Li and 0.6 Å for O", "note": "The lattice lengths are the unstrained crystal's, and the bare levels the strained film's.", "hse06_gap_eV": 4.36, "r2scan_rvv10_gap_without_spin_orbit_coupling_eV": 2.72, "spin_orbit_coupling_included": false, "bare_ionisation_energy_eV": 4.13, "bare_electron_affinity_eV": -0.23}, "fit": "6 cells of LiO(0001) on 2 of GaF₃(01-12), with [01-10] along [01-1-1], in 50.3 Å² and 216 atoms; the film is strained by +3.8% and −3.1% in the plane and +0.2% along its normal", "values": {"valence_offset_eV": 6.36, "conduction_offset_eV": 2.96, "work_of_separation_J_per_m2": 0.54, "shortest_distance_across_A": 1.79, "interface_dipole_eV": -2.8, "alignment": "staggered (type II), with the lower conduction edge in GaF₃ and the higher valence edge in LiO"}, "standard_errors": {"valence_offset_eV": 0.2, "conduction_offset_eV": 0.2, "interface_dipole_eV": 0.2}, "definitions": {"valence_offset_eV": "The film's valence edge less the substrate's.", "conduction_offset_eV": "The film's conduction edge less the substrate's.", "work_of_separation_J_per_m2": "The energy to part the interface into two relaxed slabs, with the film still strained.", "shortest_distance_across_A": "The shortest distance between an atom of the substrate and one of the film.", "interface_dipole_eV": "How far joining raises the film's levels against the substrate's, from where a common vacuum level puts them.", "standard_errors": "Rough allowances for tied endings, a field in a slab, charge in r²SCAN's bands or a semimetal's gap on the k-mesh. They aren't statistical, and leave out the method's own error."}, "search": ["the learned potential PET-MAD, with D3's dispersion, relaxed 32 placings, and has a work of separation of 1.13 J/m² for this one", "GaF₃ ends, before relaxing and in one cell of its face, in F, F₂ at 1.3 Å, Ga₂ at 1.8 Å, F₂ at 2.2 Å (the cut goes through a plane of F₂, and leaves it partly filled, with F)", "LiO(0001) is made neutral by a partly filled outer plane, and ends, before relaxing and in 2 cells of its face, in Li, O₂ at 1.1 Å, Li₂ at 1.9 Å, O₂ at 2.7 Å"], "other_endings": [], "bonding": "shortest distance across 1.79 Å (Li–F, the film's atom first); contacts within 1.17 times their covalent radii and 0.7 Å of both atoms' shortest: Li–F 4.0 per nm² at 1.79–2.01 Å", "structure": {"cell_A": [[0.0, 5.205, 0.0], [-9.658, 0.0, 0.0], [0.0, 0.0, 56.0]], "symbols": "F F F Ga Ga F F F F F F Ga Ga F F F F F F Ga Ga F F F F F F Ga Ga F F F F F F Ga Ga F F F F F F Ga Ga F F F F F F Ga Ga F F F F F F Ga Ga F F F F F F Ga Ga F F F F F F Ga Ga F F F F F F Ga Ga F F F F F F Ga Ga F F F Li O O Li Li O O Li Li O O Li Li O O Li Li O O Li Li O O Li Li O O Li Li O O Li Li O O Li Li O O Li Li O O Li Li O O Li Li O O Li Li O O Li Li O O Li Li O O Li Li O O Li Li O O Li Li O O Li Li O O Li Li O O Li Li O O Li Li O O Li Li O O Li Li O O Li Li O O Li Li O O Li Li O O Li Li O O Li Li O O Li", "substrate_atoms": 96, "positions_from_the_learned_potential_A": [[-3.03, 4.51, 7.54], [-0.79, 0.24, 8.81], [-1.34, 2.79, 8.76], [-2.37, 4.38, 9.15], [-4.83, 1.75, 9.48], [-3.86, 3.29, 9.76], [-3.27, 0.81, 9.75], [-0.72, 1.61, 11.17], [-1.8, 4.22, 11.01], [-3.31, 2.46, 12.38], [-3.94, 5.07, 12.37], [-4.82, 1.45, 12.89], [-2.4, 4.06, 12.82], [-1.54, 0.45, 13.33], [-0.88, 3.06, 13.33], [-3.07, 3.87, 14.62], [-4.17, 1.27, 14.62], [-0.88, 4.69, 15.9], [-1.54, 2.08, 15.9], [-2.41, 3.69, 16.38], [-4.83, 1.09, 16.38], [-3.95, 2.69, 16.86], [-3.29, 0.09, 16.86], [-0.66, 0.91, 18.15], [-1.76, 3.51, 18.15], [-3.29, 1.72, 19.43], [-3.95, 4.32, 19.43], [-4.83, 0.72, 19.92], [-2.41, 3.33, 19.92], [-1.54, 4.93, 20.4], [-0.88, 2.33, 20.4], [-3.07, 3.15, 21.68], [-4.17, 0.54, 21.68], [-0.88, 3.96, 22.97], [-1.54, 1.36, 22.97], [-2.43, 2.96, 23.37], [-4.82, 0.36, 23.42], [-3.91, 1.92, 23.99], [-3.33, 4.52, 23.99], [-0.69, 0.17, 25.27], [-1.68, 2.79, 25.14], [-3.4, 1.07, 26.72], [-4.0, 3.56, 26.69], [-4.95, 0.0, 27.1], [-2.4, 2.63, 26.78], [-1.64, 4.14, 27.54], [-1.07, 1.59, 27.56], [-4.45, 5.07, 28.85], [-7.86, 4.51, 7.54], [-5.62, 0.24, 8.81], [-6.17, 2.79, 8.76], [-7.2, 4.38, 9.15], [-0.0, 1.75, 9.48], [-8.69, 3.29, 9.76], [-8.1, 0.81, 9.75], [-5.55, 1.61, 11.17], [-6.63, 4.22, 11.01], [-8.14, 2.46, 12.38], [-8.77, 5.07, 12.37], [-9.65, 1.45, 12.89], [-7.23, 4.06, 12.82], [-6.37, 0.45, 13.33], [-5.71, 3.06, 13.33], [-7.9, 3.87, 14.62], [-9.0, 1.27, 14.62], [-5.71, 4.69, 15.9], [-6.37, 2.08, 15.9], [-7.24, 3.69, 16.38], [0.0, 1.09, 16.38], [-8.78, 2.69, 16.86], [-8.12, 0.09, 16.86], [-5.49, 0.91, 18.15], [-6.59, 3.51, 18.15], [-8.12, 1.72, 19.43], [-8.78, 4.32, 19.43], [0.0, 0.72, 19.92], [-7.24, 3.33, 19.92], [-6.37, 4.93, 20.4], [-5.71, 2.33, 20.4], [-7.9, 3.15, 21.68], [-9.0, 0.54, 21.68], [-5.71, 3.96, 22.97], [-6.37, 1.36, 22.97], [-7.26, 2.97, 23.37], [-9.65, 0.36, 23.42], [-8.74, 1.93, 23.98], [-8.15, 4.53, 23.99], [-5.46, 0.18, 25.32], [-6.48, 2.8, 25.13], [-8.21, 1.04, 26.52], [-8.85, 3.53, 26.57], [-0.08, 5.2, 27.02], [-7.26, 2.61, 26.74], [-6.5, 4.12, 27.53], [-5.96, 1.58, 27.6], [-9.05, 5.08, 28.67], [-7.72, 2.26, 48.46], [-1.28, 3.92, 47.73], [-9.33, 1.43, 47.89], [-9.33, 3.26, 47.02], [-7.73, 0.45, 47.14], [-1.28, 3.98, 46.2], [-9.33, 1.43, 46.36], [-7.72, 2.28, 45.19], [-9.33, 4.9, 45.17], [-9.33, 3.18, 44.06], [-7.72, 0.58, 44.06], [-1.28, 4.02, 43.29], [-9.33, 1.42, 43.29], [-9.33, 3.18, 42.52], [-7.72, 0.58, 42.52], [-7.72, 2.29, 41.4], [-9.33, 4.89, 41.4], [-1.28, 4.0, 40.27], [-9.33, 1.39, 40.27], [-9.33, 3.16, 39.5], [-7.72, 0.56, 39.5], [-1.28, 4.0, 38.73], [-9.33, 1.39, 38.73], [-7.72, 2.29, 37.61], [-9.33, 4.89, 37.61], [-9.33, 3.18, 36.49], [-7.72, 0.58, 36.49], [-1.28, 4.02, 35.72], [-9.33, 1.42, 35.72], [-9.33, 3.19, 34.97], [-7.72, 0.59, 34.97], [-7.73, 2.29, 33.79], [-9.33, 4.87, 33.76], [-1.29, 4.04, 32.65], [-9.34, 1.39, 32.83], [-9.33, 3.07, 31.79], [-7.7, 0.64, 31.91], [-1.3, 4.05, 31.13], [-9.33, 1.31, 31.32], [-9.32, 4.89, 30.41], [-1.28, 2.26, 48.46], [-4.5, 3.92, 47.73], [-2.89, 1.43, 47.89], [-2.89, 3.26, 47.02], [-1.29, 0.45, 47.14], [-4.5, 3.98, 46.2], [-2.89, 1.43, 46.36], [-1.28, 2.28, 45.19], [-2.89, 4.9, 45.17], [-2.89, 3.18, 44.06], [-1.28, 0.58, 44.06], [-4.5, 4.02, 43.29], [-2.89, 1.42, 43.29], [-2.89, 3.18, 42.52], [-1.28, 0.58, 42.52], [-1.28, 2.29, 41.4], [-2.89, 4.89, 41.4], [-4.5, 4.0, 40.27], [-2.89, 1.39, 40.27], [-2.89, 3.16, 39.5], [-1.28, 0.56, 39.5], [-4.5, 4.0, 38.73], [-2.89, 1.39, 38.73], [-1.28, 2.29, 37.61], [-2.89, 4.89, 37.61], [-2.89, 3.18, 36.49], [-1.28, 0.58, 36.49], [-4.5, 4.02, 35.72], [-2.89, 1.42, 35.72], [-2.89, 3.19, 34.97], [-1.28, 0.59, 34.97], [-1.28, 2.29, 33.79], [-2.89, 4.86, 33.77], [-4.5, 4.04, 32.77], [-2.9, 1.38, 32.8], [-2.88, 3.07, 31.79], [-1.3, 0.64, 31.9], [-4.5, 4.02, 31.27], [-2.92, 1.32, 31.28], [-3.05, 4.91, 30.32], [-4.5, 2.26, 48.46], [-7.72, 3.92, 47.73], [-6.11, 1.43, 47.89], [-6.11, 3.26, 47.02], [-4.51, 0.45, 47.14], [-7.72, 3.98, 46.2], [-6.11, 1.43, 46.36], [-4.5, 2.28, 45.19], [-6.11, 4.9, 45.17], [-6.11, 3.18, 44.06], [-4.5, 0.58, 44.06], [-7.72, 4.02, 43.29], [-6.11, 1.42, 43.29], [-6.11, 3.18, 42.52], [-4.5, 0.58, 42.52], [-4.5, 2.29, 41.4], [-6.11, 4.89, 41.4], [-7.72, 4.0, 40.27], [-6.11, 1.39, 40.27], [-6.11, 3.16, 39.5], [-4.5, 0.56, 39.5], [-7.72, 4.0, 38.73], [-6.11, 1.39, 38.73], [-4.5, 2.29, 37.61], [-6.11, 4.89, 37.61], [-6.11, 3.18, 36.49], [-4.5, 0.58, 36.49], [-7.72, 4.02, 35.72], [-6.11, 1.42, 35.72], [-6.11, 3.19, 34.97], [-4.5, 0.59, 34.98], [-4.51, 2.31, 33.81], [-6.12, 4.86, 33.77], [-7.72, 4.03, 32.68], [-6.11, 1.38, 32.79], [-6.13, 3.07, 31.79], [-4.5, 0.64, 32.0], [-7.7, 4.05, 31.16], [-6.09, 1.31, 31.28], [-5.96, 4.91, 30.31]], "relaxed_positions_A": [[-3.03, 4.51, 7.54], [-0.79, 0.24, 8.81], [-1.34, 2.79, 8.76], [-2.37, 4.38, 9.15], [-4.83, 1.75, 9.48], [-3.86, 3.29, 9.76], [-3.27, 0.81, 9.75], [-0.72, 1.61, 11.17], [-1.8, 4.22, 11.01], [-3.31, 2.46, 12.38], [-3.94, 5.07, 12.37], [-4.82, 1.45, 12.89], [-2.4, 4.06, 12.82], [-1.54, 0.45, 13.33], [-0.88, 3.06, 13.33], [-3.07, 3.87, 14.62], [-4.17, 1.27, 14.62], [-0.88, 4.69, 15.9], [-1.54, 2.08, 15.9], [-2.41, 3.69, 16.38], [-4.83, 1.09, 16.38], [-3.95, 2.69, 16.86], [-3.29, 0.09, 16.86], [-0.66, 0.91, 18.15], [-1.76, 3.51, 18.15], [-3.29, 1.72, 19.43], [-3.95, 4.32, 19.43], [-4.83, 0.72, 19.92], [-2.41, 3.33, 19.92], [-1.54, 4.93, 20.4], [-0.88, 2.33, 20.4], [-3.07, 3.15, 21.68], [-4.17, 0.54, 21.68], [-0.88, 3.96, 22.97], [-1.54, 1.36, 22.97], [-2.42, 2.96, 23.41], [-4.83, 0.36, 23.47], [-3.92, 1.95, 23.96], [-3.31, 4.55, 23.95], [-0.67, 0.18, 25.26], [-1.71, 2.79, 25.17], [-3.38, 1.07, 26.68], [-3.99, 3.58, 26.65], [-4.91, 0.01, 27.13], [-2.39, 2.64, 26.86], [-1.6, 4.17, 27.57], [-1.03, 1.59, 27.57], [-4.39, 5.06, 28.86], [-7.86, 4.51, 7.54], [-5.62, 0.24, 8.81], [-6.17, 2.79, 8.76], [-7.2, 4.38, 9.15], [-0.0, 1.75, 9.48], [-8.69, 3.29, 9.76], [-8.1, 0.81, 9.75], [-5.55, 1.61, 11.17], [-6.63, 4.22, 11.01], [-8.14, 2.46, 12.38], [-8.77, 5.07, 12.37], [-9.65, 1.45, 12.89], [-7.23, 4.06, 12.82], [-6.37, 0.45, 13.33], [-5.71, 3.06, 13.33], [-7.9, 3.87, 14.62], [-9.0, 1.27, 14.62], [-5.71, 4.69, 15.9], [-6.37, 2.08, 15.9], [-7.24, 3.69, 16.38], [0.0, 1.09, 16.38], [-8.78, 2.69, 16.86], [-8.12, 0.09, 16.86], [-5.49, 0.91, 18.15], [-6.59, 3.51, 18.15], [-8.12, 1.72, 19.43], [-8.78, 4.32, 19.43], [0.0, 0.72, 19.92], [-7.24, 3.33, 19.92], [-6.37, 4.93, 20.4], [-5.71, 2.33, 20.4], [-7.9, 3.15, 21.68], [-9.0, 0.54, 21.68], [-5.71, 3.96, 22.97], [-6.37, 1.36, 22.97], [-7.25, 2.97, 23.41], [-9.66, 0.36, 23.46], [-8.76, 1.96, 23.94], [-8.14, 4.55, 23.94], [-5.45, 0.19, 25.3], [-6.51, 2.81, 25.15], [-8.2, 1.06, 26.48], [-8.85, 3.55, 26.54], [-0.04, 5.21, 27.06], [-7.26, 2.62, 26.81], [-6.48, 4.15, 27.53], [-5.94, 1.58, 27.6], [-8.95, 5.08, 28.67], [-7.72, 2.24, 48.48], [-1.28, 3.91, 47.74], [-9.33, 1.41, 47.9], [-9.33, 3.25, 47.04], [-7.73, 0.43, 47.16], [-1.28, 3.97, 46.22], [-9.33, 1.41, 46.38], [-7.72, 2.26, 45.2], [-9.33, 4.88, 45.18], [-9.33, 3.17, 44.08], [-7.72, 0.57, 44.08], [-1.28, 4.01, 43.31], [-9.33, 1.4, 43.31], [-9.33, 3.17, 42.54], [-7.72, 0.57, 42.54], [-7.72, 2.27, 41.41], [-9.33, 4.88, 41.41], [-1.28, 3.98, 40.29], [-9.33, 1.38, 40.29], [-9.33, 3.15, 39.52], [-7.72, 0.54, 39.52], [-1.28, 3.98, 38.75], [-9.33, 1.38, 38.75], [-7.72, 2.27, 37.63], [-9.33, 4.88, 37.63], [-9.33, 3.17, 36.5], [-7.72, 0.57, 36.5], [-1.28, 4.01, 35.73], [-9.33, 1.4, 35.73], [-9.33, 3.17, 34.97], [-7.72, 0.57, 34.98], [-7.73, 2.29, 33.83], [-9.33, 4.88, 33.8], [-1.29, 4.02, 32.59], [-9.33, 1.39, 32.79], [-9.33, 3.07, 31.81], [-7.71, 0.65, 31.93], [-1.31, 4.05, 31.08], [-9.33, 1.32, 31.29], [-9.32, 4.88, 30.41], [-1.28, 2.24, 48.48], [-4.5, 3.91, 47.74], [-2.89, 1.41, 47.9], [-2.89, 3.25, 47.04], [-1.29, 0.43, 47.16], [-4.5, 3.97, 46.22], [-2.89, 1.41, 46.38], [-1.28, 2.26, 45.2], [-2.89, 4.88, 45.18], [-2.89, 3.17, 44.08], [-1.28, 0.57, 44.08], [-4.5, 4.01, 43.31], [-2.89, 1.4, 43.31], [-2.89, 3.17, 42.54], [-1.28, 0.57, 42.54], [-1.28, 2.27, 41.41], [-2.89, 4.88, 41.41], [-4.5, 3.98, 40.29], [-2.89, 1.38, 40.29], [-2.89, 3.15, 39.52], [-1.28, 0.54, 39.52], [-4.5, 3.98, 38.75], [-2.89, 1.38, 38.75], [-1.28, 2.27, 37.63], [-2.89, 4.88, 37.63], [-2.89, 3.17, 36.5], [-1.28, 0.57, 36.5], [-4.5, 4.01, 35.73], [-2.89, 1.4, 35.73], [-2.89, 3.17, 34.97], [-1.28, 0.57, 34.98], [-1.28, 2.28, 33.83], [-2.9, 4.87, 33.81], [-4.5, 4.02, 32.74], [-2.89, 1.39, 32.76], [-2.88, 3.08, 31.82], [-1.3, 0.65, 31.91], [-4.5, 4.03, 31.24], [-2.91, 1.32, 31.25], [-3.02, 4.9, 30.32], [-4.5, 2.24, 48.48], [-7.72, 3.91, 47.74], [-6.11, 1.41, 47.9], [-6.11, 3.25, 47.04], [-4.51, 0.43, 47.16], [-7.72, 3.97, 46.22], [-6.11, 1.41, 46.38], [-4.5, 2.26, 45.2], [-6.11, 4.88, 45.18], [-6.11, 3.17, 44.08], [-4.5, 0.57, 44.08], [-7.72, 4.01, 43.31], [-6.11, 1.4, 43.31], [-6.11, 3.17, 42.54], [-4.5, 0.57, 42.54], [-4.5, 2.27, 41.41], [-6.11, 4.88, 41.41], [-7.72, 3.98, 40.29], [-6.11, 1.38, 40.29], [-6.11, 3.15, 39.52], [-4.5, 0.54, 39.52], [-7.72, 3.98, 38.75], [-6.11, 1.38, 38.75], [-4.5, 2.27, 37.63], [-6.11, 4.88, 37.63], [-6.11, 3.17, 36.5], [-4.5, 0.57, 36.5], [-7.72, 4.01, 35.73], [-6.11, 1.4, 35.73], [-6.11, 3.17, 34.97], [-4.5, 0.57, 34.98], [-4.5, 2.3, 33.85], [-6.11, 4.86, 33.81], [-7.71, 4.02, 32.64], [-6.11, 1.38, 32.76], [-6.12, 3.07, 31.83], [-4.5, 0.64, 31.99], [-7.7, 4.05, 31.12], [-6.09, 1.32, 31.25], [-5.99, 4.89, 30.33]], "largest_force_eV_per_A": 0.061}, "notes_on_the_results": {"warnings": ["GaF₃'s bare levels, and so the dipole, are those of its partly filled plane, and may be far from a real surface's. So may the line-up, where the crystals hardly bond.", "LiO's bare levels, and so the dipole, are those of its partly filled plane, and may be far from a real surface's. So may the line-up, where the crystals hardly bond.", "In r²SCAN's narrower gaps the two crystals' bands overlap, so charge that passes between them may make the offsets too small.", "The calculated cell of GaF₃ differs in shape from its measured one by over 5%, so the fit and the strains may not be the real crystal's."]}, "run_times": ["structure search with the learned potential PET-MAD and D3 (216 atoms): 745 s on 16 vCPUs (AMD EPYC).", "r²SCAN+rVV10 potentials and edges of a bulk crystal in our DFT code, 2 runs (8 atoms): 4 to 7 s each on 16 vCPUs (AMD EPYC).", "HSE06 band edges of a bulk crystal in our DFT code, 2 runs (8 atoms): 3 to 15 s each on 16 vCPUs (AMD EPYC, Intel Xeon).", "r²SCAN+rVV10 relaxation of a slab in our DFT code, 3 runs (96 to 216 atoms): 83 to 899 s each on 16 vCPUs (Intel Xeon).", "r²SCAN+rVV10 single point of a slab in our DFT code, 3 runs (96 to 216 atoms): 39 to 203 s each on 16 vCPUs (Intel Xeon)."]}